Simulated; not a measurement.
{"formula": "Na2Ce2USe6", "space_group": "C2/m", "property": "Bader charges", "method": {"name": "r²SCAN+rVV10, with Bader's analysis of the density", "program": "our DFT code", "known_error": "In our tests on over 100 crystals, our DFT code's and VASP's mean charges of an element differed by 0.01 e in the median, and by about 0.3 e at most, in perchlorates, where our DFT code's match a calculation with all the electrons."}, "notes": ["A Bader charge is not an oxidation state: in a salt it's usually smaller, and in an alloy it also counts how the atoms share the space.", "Our own script averages the atoms' charges, and gives any maximum of the density on a bond between two like atoms of a non-metal or metalloid to those atoms.", "The values leave out spin–orbit coupling.", "The remaining notes are on the crystal's structure and ground state.", "r²SCAN leaves the 4f electron of trivalent Ce at the Fermi level, which can make an insulator a metal. A partly filled 4f shell has several states in r²SCAN, and a calculation can end in one that is up to 0.1 eV per atom above the lowest.", "A partly filled 5f shell has several states in r²SCAN, and a calculation can end in one that is up to 0.1 eV per atom above the lowest, with another gap and another ranking of the magnetic orders.", "The ground state's moments on uranium are the spins alone, without the orbital moments that spin–orbit coupling brings. The real moments on uranium, and their order, may be quite different, or they may vanish.", "r²SCAN puts the filled 5f levels of uranium too high and the empty ones too low, so the real gap may be much wider than r²SCAN's.", "r²SCAN+rVV10 can choose the wrong magnetic order, or give one to a crystal that really has none."], "caution": "Some of these results are doubtful; see the notes after them.", "values": {"mean_charges_e": null}, "structure": {"cell": {"a": 7.438, "b": 12.79, "c": 7.185, "beta": 110.12}, "sites": [["Na", "4g", 0, 0.17, 0], ["Ce", "4h", 0, 0.3345, 0.5], ["U", "2c", 0, 0, 0.5], ["Se", "4i", 0.2379, 0, 0.2658], ["Se", "8j", 0.2376, 0.1626, 0.7344]], "relaxed_in": "r²SCAN+rVV10", "starting_structure": "a calculated one from the Alexandria database"}, "ground_state": {"method": "r²SCAN+rVV10", "program": "our DFT code", "energy_above_hull_meV_per_atom": 48, "magnetic_order": "ferrimagnetic", "kind_of_order_is_decided_in_this_method": false}, "notes_on_the_results": {"notes": ["A run for this analysis departs from the ground state's: a moment differs by 2.01 μB. So one of the two isn't converged, or they are in different states. For that reason its figures, which follow, don't count as the crystal's values.", "Bader charges, in e, as each element's mean: Na +0.86, Ce +1.80, U +2.00 and Se −1.22.", "The atoms' regions have mean volumes, in Å³, of: Na 9.8, Ce 21.3, U 20.9 and Se 39.3.", "The remaining notes are on the crystal's structure and ground state.", "The magnetic order is undecided, since the lowest states are too close to rank with confidence.", "A distortion to a lower symmetry strains the crystal by up to 0.2%, which is averaged out in the structure that is given."]}, "run_times": {"this_property": ["Our DFT code, r²SCAN+rVV10 single point with Bader charges, with its SCF unconverged (22 atoms, 80 k-points, spin-polarised): 26 min on 16 vCPUs (Intel Xeon).", "Our DFT code, r²SCAN+rVV10 single point with Bader charges (22 atoms, 80 k-points, spin-polarised): 48 min on 32 vCPUs (Intel Xeon).", "Together these used 32 vCPU-hours."]}}